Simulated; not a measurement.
{"formula": "GeSi", "space_group": "F-43m", "property": "point defect", "of": {"defect": "Be on Ge's site"}, "method": {"name": "DD-RSH-CAM supercell at one k-point, with the atoms relaxed from where r²SCAN left them after a search in PBEsol, and corrected for its size, with r²SCAN's changes of energy in a larger supercell of 128 atoms", "program": "VASP 6.6.1, with our DFT code for the band gap and the permittivities, our DFT code for the step to the valence-band top, and pydefect 0.10.1 for the correction", "known_error": "This sort of defect wasn't checked systematically, but donors' levels deeper than 0.1 eV were 0.4 eV from measured ones on average, and anion vacancies' 0.2 eV; those tests had no larger supercell and no relaxation in the hybrid. This method failed a later check on impurities of many sorts, though it would have passed without the cases in Ge. It missed 6 of 24 measured levels, and we allowed at most a fifth. With each missed one put at a band edge, it was off by 19% of the gap on average, and a guess of mid-gap by 28%. That leaves out 82 more, which it hadn't settled or hadn't been run for. Of the 17 in hosts other than Ge it missed 3, and was off by 14%, against that guess's 25%. Any check of this hybrid's levels against measurement, here or in the notes, used r²SCAN's step from the supercell's highest filled level to the valence-band top. None was repeated with the hybrid's own step, which is used here. That step is calculated in our DFT code, and is taken to be the same in VASP."}, "notes": ["Charges from 0 to −2 were calculated, in a supercell of 54 atoms whose images lie 11.8 Å apart. There, at one mean-value k-point, away from Γ, VASP relaxed eight defect structures with PBEsol, and then, with r²SCAN, the best at each charge that the defect held. A relaxation stops, often at its first step in the second functional, once it is predicted to gain under 4 meV more in the first or 8 meV in the second, and that gain is counted. One that runs out of steps may have up to 50 meV left. The size correction (after Kumagai and Oba) uses a static permittivity of 13.0.", "Only the nearest neighbours are listed, so longer bonds may be left out."], "caution": "Some of these results are doubtful; see the notes after them.", "values": {"host_band_gap_eV": 1.01, "stable_charges": [0, -1, -2], "further_charges_may_be_stable": true, "transition_levels": [{"charges": "0/-1", "above_valence_band_eV": null, "below_conduction_band_eV": null}, {"charges": "-1/-2", "above_valence_band_eV": null, "below_conduction_band_eV": null}]}, "structure": {"cell": {"a": 5.545}, "sites": [["Ge", "4a", 0, 0, 0], ["Si", "4c", 0.25, 0.25, 0.25]], "relaxed_in": "r²SCAN", "starting_structure": "a calculated one from the Materials Project"}, "ground_state": {"method": "r²SCAN", "program": "our DFT code", "energy_above_hull_meV_per_atom": 13, "magnetic_order": "none"}, "notes_on_the_results": {"notes": ["VASP then relaxed the perfect cell and two of the defect's structures in DD-RSH-CAM, on the same lattice. The perfect cell's atoms hardly moved. The valence-band top is the perfect cell's highest level, moved by DD-RSH-CAM's own step from its k-point to the true top, and the gap of 1.0 eV is DD-RSH-CAM's by our DFT code. The step from the perfect cell's highest filled level to the valence-band top is 0.23 eV, by two DD-RSH-CAM runs in our DFT code on r²SCAN's structures: the perfect supercell at its one k-point, and the crystal's own cell on a k-mesh. Having only one k-point shifts that level, usually downwards through the exact exchange, and counting the step from it cancels that error. DD-RSH-CAM's share of exact exchange falls from 100% at short range to 8% at long range, which is the inverse of the crystal's electronic permittivity, and is half way between at 0.4 Å.", "A carrier is widely spread in the hybrid. In so small a cell its exchange with itself and the size correction then make its level too deep, so that isn't settled. In our tests such acceptors came out 0.15 to 0.35 eV deeper than measured.", "With r²SCAN, VASP also relaxed the states that are stable or nearly so in a larger supercell, of 128 atoms whose images lie 15.7 Å apart, and corrected them likewise. That changed their energies by +0.02 eV at −2. DD-RSH-CAM wasn't run in that cell, and its energies at those charges are given the same changes.", "As the Fermi level rises through the gap, the defect's charge goes from 0 to −1, then −2. (0/−1) isn't settled: at a charge of 0, a further hole may well be held like the one before it, but this method can't show by how much. (−1/−2) isn't settled, and came out 0.50 eV above the valence-band top and 0.51 eV below the conduction-band bottom. It isn't known whether the defect can turn positive.", "Counting from the valence-band top, the study from r²SCAN's energies, in HSE06's gap of 1.1 eV, has (0/−1) shallow, about 0.032 eV from the valence-band top by a hydrogen-like model; (−1/−2) shallow, about 0.13 eV from the valence-band top by a hydrogen-like model.", "At a charge of −2, it has 4 Si at 2.20 Å, where Ge had 4 Si at 2.40 Å. At a charge of −1, with one unpaired electron, it has 4 Si at 2.21 Å, where Ge had 4 Si at 2.40 Å.", "The defect's own relaxation in DD-RSH-CAM gained 0.03 eV at −1 and 0.01 eV at −2. At a charge of −1 a carrier has a wide orbital, which in so small a cell gains up to 0.14 eV too much by exchange with itself, so it may be bound that much less.", "The following capture's numbers are only for information, and aren't settled, since its level isn't. At a charge of −1 the defect can capture an electron from the conduction-band bottom, which frees 0.51 eV. The atoms then move, by 0.5 amu^½ Å in mass-weighted distance, and give 0.05 eV to phonons, so the emission peaks at 0.46 eV. They relax too little within the cell for the phonons' energy to be told from noise, but by a classical estimate the band is 0.12 eV wide at half its height at 300 K. As it came, that energy is 50 meV, for a Huang–Rhys factor of 1.1, which is only for information. The two states' parabolas cross 0.99 eV up, which is the classical barrier to capture without light. Any error in DD-RSH-CAM's gap passes into these energies.", "Another form of this crystal is 5 meV per atom lower, so this one may be unstable to a distortion that this supercell can't hold.", "The functionals r²SCAN, HSE06 and DD-RSH-CAM agree that this defect can turn negative (an acceptor level), and that it is stable at a charge of 0, −1 and −2. A level counts here however deep it is, and needn't dope the crystal. Further charges may be stable in each. No level has a value in two of them. These results aren't independent: each hybrid starts from r²SCAN's structures and spins and tries no other charge, and r²SCAN takes HSE06's band edges.", "The remaining notes are on the crystal's structure and ground state.", "At its size, the gap in r²SCAN is typically 20 to 40% too narrow, by our tests, and can be under half the real one."]}, "run_times": {"this_property": ["Our DFT code, r²SCAN DFPT permittivity and Born charges with their ground state (2 atoms, 7×7×7 k-mesh, 10×10×10 k-mesh for the density and further k-points of its own for the field's response): 20 s on 4 vCPUs (Intel Xeon Platinum 8488C).", "Our DFT code, RPA@r²SCAN dielectric matrix at one q-point with its ground state (2 atoms, 2×2×2 k-mesh, 383 empty bands, 150 eV screening cutoff): 2 s on 4 vCPUs (AMD EPYC).", "Our DFT code, DD-RSH-CAM single point (2 atoms, 7×7×7 k-mesh): 4 s on 16 vCPUs (AMD EPYC).", "Our DFT code, DD-RSH-CAM's screened stand-in single point with band energies (2 atoms, 7×7×7 k-mesh, bands at 3 k-points): 7 s on 16 vCPUs (AMD EPYC).", "Our DFT code, r²SCAN single point (2 atoms, 6×6×6 k-mesh): 2 s on 4 vCPUs (AMD EPYC 9R05).", "Our DFT code, HSE06 single point with band energies (2 atoms, 7×7×7 k-mesh, bands at 3 k-points): 6 s on 16 vCPUs (AMD EPYC).", "Our DFT code, r²SCAN single point with band energies (2 atoms, 432 k-points, bands at 4 k-points): 3 s on 4 vCPUs (Intel Xeon 6975P-C).", "Our DFT code, r²SCAN DFPT Γ-point phonons, permittivity and Born charges with their ground state (2 atoms, 7×7×7 k-mesh, 10×10×10 k-mesh for the density and further k-points of its own for the field's response): 12 s on 4 vCPUs (Intel Xeon 6975P-C).", "pydefect, finite-size charge corrections, 11 runs: 2 to 3 s each on 4 vCPUs (AMD EPYC), summing to 24 s.", "Our DFT code, DD-RSH-CAM single point of the perfect supercell for the step to the valence-band top (54 atoms, 1 k-point): 11 s on 16 vCPUs (Intel Xeon).", "Our DFT code, DD-RSH-CAM single point with band edges for the step to the valence-band top (2 atoms, 576 k-points): 10 s on 16 vCPUs (Intel Xeon).", "Its runs, timed or not, include those on the perfect crystal, and the semilocal search for the defect's structures."]}}